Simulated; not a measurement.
{"formula": "PbSCl", "space_group": "C2/m", "property": "orbital make-up of the electronic states", "method": {"name": "r²SCAN+rVV10, with Löwdin's projections of the states", "program": "our DFT code", "known_error": "In our tests on 61 crystals, our DFT code and VASP agreed within 0.05 eV on a centre and 1 point on a share nine times in ten, but another choice of orbitals often changes a share by 10 to 60% of itself, and typically moves a centre by 0.1 eV, or by 0.3 for an early metal's d and 0.7 for a metal's p."}, "notes": ["Our DFT code projects the states on free atoms' orbitals, made orthogonal by Löwdin's method, and our own script averages over energy, so counts and shares are approximate.", "A shell's centre is the mean energy of the middle 80% of its filled states, over all its element's atoms, and its marks are the means around their 10% and 90% points. Its count includes its share of the bonds, so a formally empty shell has one too.", "Energies are from the valence-band top, and states are counted down to −17 eV. A shell may have gaps between its marks, so its centre is a mean and needn't be a level. Weight in a distant band can pull a mark far out, and the centre too.", "The shares of the highest filled and the lowest empty state are means over any states that are degenerate with them. Those within 0.3 eV can differ, since a flatter band nearby can outweigh that state.", "The rest of the states lies in shells that aren't named, such as most elements' outer s, or in no orbital, as between the atoms.", "These states are calculated without spin–orbit coupling, which would split Pb 6p.", "The remaining notes are on the crystal's structure and ground state.", "Without spin–orbit coupling, the gap in r²SCAN+rVV10 of a compound of Pb, Bi or Po can be far wider than the real one, as it is in PbTe and Bi₂Te₃.", "With spin–orbit coupling a gap in r²SCAN+rVV10 is usually too narrow, so it needn't be nearer the real one than the gap without."], "values": {"filled_shells": {"Pb 6s": {"electrons_per_atom": 2.0, "centre_eV": -7.35, "lower_mark_eV": -9.3, "upper_mark_eV": -2.1}, "Pb 6p": {"electrons_per_atom": 1.4, "centre_eV": null, "lower_mark_eV": null, "upper_mark_eV": -1.1}, "S 3p": {"electrons_per_atom": 4.4, "centre_eV": -3.32, "lower_mark_eV": null, "upper_mark_eV": -0.9}, "Cl 3p": {"electrons_per_atom": 5.5, "centre_eV": -3.38, "lower_mark_eV": -5.0, "upper_mark_eV": -2.3}}, "shares_within_0.3_eV_of_the_valence_band_top_percent": {"S 3p": 63, "Pb 6s": 13, "Cl 3p": 12, "Pb 6p": 10, "the rest": 2}, "shares_within_0.3_eV_of_the_conduction_band_bottom_percent": {"Pb 6p": 45, "S 3p": 29, "Cl 3p": 4, "Pb 6s": 1, "the rest": 21}, "shares_of_the_highest_filled_state_percent": {"S 3p": 63, "Pb 6s": 13, "Cl 3p": 12, "Pb 6p": 11, "the rest": 2}, "shares_of_the_lowest_empty_state_percent": {"Pb 6p": 51, "S 3p": 23, "Cl 3p": 3, "Pb 6s": 1, "the rest": 22}}, "structure": {"cell": {"a": 9.436, "b": 4.451, "c": 7.95, "beta": 95.44}, "sites": [["Pb", "4i", 0.1734, 0, 0.249], ["S", "4i", 0.3976, 0, 0.535], ["Cl", "4i", 0.137, 0, 0.8456]], "relaxed_in": "r²SCAN+rVV10", "starting_structure": "a calculated one, made by putting other elements into a structure from the Materials Project or the Crystallography Open Database and relaxing it with the learned potential PET-OMat"}, "ground_state": {"method": "r²SCAN+rVV10", "program": "our DFT code", "energy_above_hull_meV_per_atom": 36, "magnetic_order": "none"}, "notes_on_the_results": {"notes": ["Part of Pb 6p lies far down, among the s bands, which pull its lower mark down to −14.5 eV, and can pull its centre too, which comes out at −4.87 eV, so neither is given as a value.", "Part of S 3p lies far down, among the s bands, which pull its lower mark down to −7.5 eV, so that isn't given as a value."]}, "run_times": {"this_property": ["Our DFT code, r²SCAN+rVV10 single point with density of states (6 atoms, 144 k-points, 1,372-point k-mesh for the density of states): 19 s on 16 vCPUs (Intel Xeon)."]}}